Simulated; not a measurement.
{"formula": "MgHg2Te3", "space_group": "Cmc2_1", "property": "point defect", "of": {"defect": "Te vacancy", "site": ["Te", "8b", 0.1642, 0.3326, 0.8743]}, "method": {"name": "DD-RSH-CAM supercell at one k-point, with the atoms held where r²SCAN+rVV10 left them after a search in PBEsol, and corrected for its size", "program": "VASP 6.6.1, with our DFT code for the band gap and the permittivities, and pydefect 0.10.1 for the correction", "known_error": "Seven anion vacancies' levels were 0.2 eV from measured ones on average."}, "notes": ["VASP then ran DD-RSH-CAM on four of the defect's structures and on the perfect cell, with the atoms held. Those are the states that were stable in r²SCAN or might become so, and the hybrid hasn't tested any other charge. The valence-band top is the perfect cell's highest level, moved by r²SCAN's step from its k-point to the true top, and the gap of 1.4 eV is DD-RSH-CAM's by our DFT code. These values leave out spin–orbit coupling, which narrows the ground state's gap by 0.25 eV. DD-RSH-CAM's share of exact exchange falls from 100% at short range to 11% at long range, which is the inverse of the crystal's electronic permittivity, and is half way between at 0.4 Å.", "Only the nearest neighbours are listed, so longer bonds may be left out.", "The remaining notes are on the crystal's structure and ground state.", "Without spin–orbit coupling, a narrow gap in r²SCAN+rVV10 of a compound of Sb, Te, Hg or Tl can be too wide as well as too narrow.", "With spin–orbit coupling a gap in r²SCAN+rVV10 is usually too narrow, so it needn't be nearer the real one than the gap without."], "caution": "Some of these results are doubtful; see the notes after them.", "structure": {"cell": {"a": 13.738, "b": 7.936, "c": 7.547}, "sites": [["Mg", "4a", 0, 0.1654, 0], ["Hg", "8b", 0.167, 0.3314, 0.4991], ["Te", "4a", 0, 0.1616, 0.3684], ["Te", "8b", 0.1642, 0.3326, 0.8743]], "relaxed_in": "r²SCAN+rVV10", "starting_structure": "a calculated one from the Open Quantum Materials Database"}, "values": {"host_band_gap_eV": 1.45, "stable_charges": [2, 0], "further_charges_may_be_stable": true, "transition_levels": [{"charges": "+2/0", "above_valence_band_eV": 0.77, "below_conduction_band_eV": 0.68}]}, "ground_state": {"method": "r²SCAN+rVV10", "program": "our DFT code", "energy_above_hull_meV_per_atom": 18, "magnetic_order": "none"}, "notes_on_the_results": {"notes": ["Charges from +2 to 0 were calculated, in a supercell of 48 atoms whose images lie 11.0 Å apart. There, at one mean-value k-point, away from Γ, VASP relaxed nine defect structures with PBEsol, and then, with r²SCAN+rVV10, the best at each charge that the defect held. A relaxation stops, often at its first step in the second functional, once it is predicted to gain under 4 meV more in the first or 8 meV in the second, and that gain is counted. One that runs out of steps may have up to 50 meV left. The size correction (after Kumagai and Oba) uses a static permittivity taken as 13.5 to 15.0 by axis. In our DFT code's perturbation theory with r²SCAN a polar vibration is too near zero in frequency to fix the permittivity, and that vibration is taken as real and very soft. Of two sites it is on the one that is lowest at a charge of +2, by 0.27 eV in PBEsol. Its other charges were started only there, and on another site its levels may differ.", "As the Fermi level rises through the gap, the defect's charge goes from +2 to 0. (+2/0) lies 0.77 eV above the valence-band top and 0.68 eV below the conduction-band bottom. It takes more than one electron at once (negative U), and there the charge +1 lies 0.61 eV higher. No negative state was found to be stable in the gap.", "Counting from the valence-band top, the study from r²SCAN+rVV10's energies, in HSE06's gap of 1.1 eV, has (+2/0) at 0.39 eV. That puts (+2/0) 0.73 eV below HSE06's conduction-band bottom.", "At a charge of +2, its nearest Mg (at first 2.78 Å away) moves about 0.65 Å outwards, and its 3 nearest Hg (at first 2.83 Å away) move about 0.7 Å outwards. At a charge of 0, one Hg atom nearby moves 1.9 Å towards the site, and then has 1 Mg at 2.82 Å.", "No run was made at a negative charge, since the search stops where PBEsol shows no level of the defect's own for more electrons, so such a state isn't ruled out.", "Another form of this crystal is 4 meV per atom lower, so this one may be unstable to a distortion that this supercell can't hold."]}, "run_times": {"this_property": ["Our DFT code, r²SCAN DFPT permittivity and Born charges with their ground state (12 atoms, 90 k-points, further k-points of its own for the field's response): 1.9 min on 16 vCPUs (AMD EPYC).", "Our DFT code, RPA@r²SCAN dielectric matrix at one q-point with its ground state (12 atoms, 1 k-point, 1,716 empty bands, 150 eV screening cutoff): 36 s on 16 vCPUs (Intel Xeon).", "Our DFT code, DD-RSH-CAM single point (12 atoms, 36 k-points): 3.2 min on 16 vCPUs (Intel Xeon).", "Our DFT code, r²SCAN single point, 2 runs (12 atoms): 13 s (3×3×3 k-mesh) and 30 s (90 k-points) on 4 vCPUs (AMD EPYC).", "Our DFT code, r²SCAN single point with band energies (12 atoms, 60 k-points, bands at 70 k-points): 19 s on 16 vCPUs (AMD EPYC).", "Our DFT code, r²SCAN single point with band energies (12 atoms, 60 k-points, bands at 4 k-points): 24 s on 4 vCPUs (AMD EPYC).", "Our DFT code, HSE06 single point (12 atoms, 36 k-points): 2.3 min on 16 vCPUs (Intel Xeon).", "Our DFT code, r²SCAN single point with band energies (12 atoms, 60 k-points, bands at 4 k-points): 23 s on 4 vCPUs (Intel Xeon).", "Our DFT code, r²SCAN DFPT Γ-point phonons, permittivity and Born charges with their ground state (12 atoms, 90 k-points, further k-points of its own for the field's response): 5.7 min on 16 vCPUs (Intel Xeon).", "pydefect, finite-size charge corrections, 15 runs: 2 to 3 s each on 4 vCPUs, summing to 32 s.", "Its runs, timed or not, include those on the perfect crystal, and the semilocal search for the defect's structures."]}}